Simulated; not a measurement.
{"formula": "RhSb3", "space_group": "Im-3", "property": "the band gap in LAK, TASK, mTASK or HLE17, semilocal stand-ins for a hybrid", "method": {"name": "a meta-GGA made for gaps, starting from the crystal as relaxed in r²SCAN", "program": "VASP 6.6.1", "settings": {"functional": "HLE17"}, "run_in": "HLE17", "in_general": "Each meta-GGA is self-consistent on the ground state's structure and magnetic order, without spin–orbit coupling. In our tests against measured gaps, mean errors for s–p semiconductors and wide-gap insulators were: TASK +0.1 and −0.5 eV, mTASK +0.4 and +0.5, LAK −0.2 and −2.4, HLE17 −0.3 and −1.7, and r²SCAN −0.6 and −2.5. All were low for oxides with empty d shells, and TASK averaged −0.7 in oxides and fluorides. VASP gives the levels, and our own scripts find the band edges. Any check in GPAW calls Libxc through a wrapper of our own for LAK and HLE17, and makes some of its PAW files afresh.", "caveats": ["HLE17's authors scaled its exchange and correlation empirically, partly to match semiconductors' measured band gaps, and this crystal may have been among those used."]}, "values": {"band_gap_in_HLE17_in_eV": 0, "excess_of_the_least_direct_gap_over_the_band_gap_in_HLE17_in_eV": null}, "structure": {"cell": {"a": 9.312}, "sites": [["Rh", "8c", 0.25, 0.25, 0.25], ["Sb", "24g", 0, 0.1543, 0.3397]], "relaxed_in": "r²SCAN", "starting_structure": "a measured one from the Crystallography Open Database"}, "notes_on_the_results": {"notes": ["Band gap in HLE17, by VASP, on the structure that r²SCAN gave: none, as the valence and conduction bands overlap, by at least 0.13 eV. The valence bands' top is at a point near k = (0.16, 0, 0), and the conduction bands' bottom at Γ. The bands cross or nearly do, for instance at Γ. It was run without spin, as the ground state has no moments, so a gap that needs moments, as a Mott insulator's does, would be missed. Here k is in the reciprocal axes of the conventional cell.", "Band gap in r²SCAN itself, by our DFT code in the ground state: none, or under 0.05 eV, as the valence and conduction bands touch or nearly do. Both edges are at Γ. The bands cross or nearly do, for instance at Γ."]}, "run_times": {"this_calculation": ["VASP, HLE17 ground state and band-edge search (16 atoms, 4×4×4 k-mesh): 24 min on 16 vCPUs (AMD EPYC)."]}}